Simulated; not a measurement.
{"material": "amorphous Ca₀.₈Si₀.₂O₁.₂ on Si", "family": "amorphous insulators on silicon, germanium and other cubic channels", "design": {"channel": "Si", "host": "Ca", "guest": "Si", "share": 0.2, "nitrogen": 0}, "what": "one periodic stack of amorphous Ca₀.₈Si₀.₂O₁.₂ and Si(001), with two interfaces", "formula": "Ca44O82Si99", "method": "A stack is periodic, with two abrupt interfaces on Si(001), and has no native oxide, interlayer, hydrogen or fixed charge. The insulator has just enough extra anions to take the electrons of the faces' cut bonds. The insulator was melted and quenched between the faces by the learned potential PET-MAD, with every mass set to 25 u, under restraints that keep the channel whole, its back bonds free of anions, the anions apart and the film unpolarised. Then r²SCAN relaxed it for up to about eight steps at one k-point, with the channel's inner planes held, and lined up the two sides by the potentials at their atoms. The insulator's edges are medians over 6 cells of the glass alone, which PET-MAD quenched and r²SCAN relaxed. They are from PBE0 with 1/ε∞ of exact exchange, in one snapshot of PET-MAD's zero-point and 300 K vibrations. The channel's edges are HSE06's at r²SCAN's lattice, with the valence edge raised as spin–orbit coupling raises r²SCAN's. The code is our DFT code, but for the channel's lattice and spin–orbit shift and the glass's ε∞, which are VASP's.", "check_against_measurements": {"summary": "This method failed its check, against internal photoemission from one group on 12 channels and photoemission from seven groups on silicon. Between channels, a change in the insulator's conduction edge over the channel's valence edge was 0.68 eV off (root mean square), where 0.5 was allowed and predicting no change gives 0.70. A change of insulator was 0.69 eV off for electrons, against 0.64, and 0.87 for holes, against 0.92. Without silica, both were about twice as far off as predicting no change. Against internal photoemission, the conduction edges of insulators other than silica lay 0.5 eV too low on silicon, on average, and 0.5 eV too high on germanium. Barriers for holes were 0.7 eV too high on average, and Al₂O₃'s and HfO₂'s on silicon 0.9 to 2.3 eV too high. Nine of the alloy channels weren't compared, SiGe among them. The channel's gap, which the barrier for electrons subtracts, is unchecked, as are the density, the permittivity and the bonds.", "properties": {}}, "caveats": ["The potential feels no long-range field, and it sets where the ions near the interface end up, and so the interface's dipole. Melting eight pairs again in r²SCAN moved their mean barriers by up to 0.7 eV, and the standard errors leave that out.", "A stack has a gap if r²SCAN gives it over 0.3 eV at its one k-point. The others are averaged in, and the mean is unsound if they are the majority.", "By our own rule, a cell is partly crystallised if its cations' strongest Bragg peak is over half a perfect crystal's. Glassy ones have 0.15 to 0.4 of it, and some lie between.", "The hybrid's gaps of these glasses can miss those of real films by about 2 eV either way. Silica's is 9.9 eV against a measured 8.9 (Afanas'ev and Stesmans, 2000)."], "this_stack": {"electron_barrier_ev": 1.664, "hole_barrier_ev": 3.132, "r2scan_gap_at_one_k_point_ev": 1.04}, "mean_of_all_stacks": {"electron_barrier_ev": 1.657, "hole_barrier_ev": 3.139, "percent_with_a_gap": 90.0}, "partly_crystallised": false, "strongest_bragg_peak_of_the_cations": 0.2, "mean_atom_of_the_channel_faces": {"bonds_to_insulator_anions": 2.062, "bonds_to_insulator_cations": 0.0, "bonds_along_the_face": 0.0, "share_with_under_four_bonds": 0.0}, "largest_force_left_ev_angstrom": 0.252, "quench_ps": 13.8, "structure_from_learned_potential": {"lattice_angstrom": [[10.88, 0.0, 0.0], [0.0, 10.88, 0.0], [0.0, 0.0, 35.036]], "sites_fractional": [["Si", 0.0239, 0.9862, 0.3904], ["Si", 0.2833, 0.2774, 0.3897], ["Si", 0.0403, 0.5127, 0.3869], ["Si", 0.2435, 0.7375, 0.3871], ["Si", 0.5347, 0.0242, 0.388], ["Si", 0.7475, 0.2345, 0.3914], ["Si", 0.485, 0.509, 0.3927], ["Si", 0.734, 0.7044, 0.3888], ["Si", 0.1355, 0.3674, 0.3482], ["Si", 0.3828, 0.1262, 0.3517], ["Si", 0.1317, 0.8694, 0.3472], ["Si", 0.3792, 0.6274, 0.3476], ["Si", 0.6244, 0.3773, 0.3553], ["Si", 0.8845, 0.1174, 0.3521], ["Si", 0.6373, 0.8709, 0.3506], ["Si", 0.8857, 0.6151, 0.3504], ["Si", 0.9998, 0.2476, 0.3115], ["Si", 0.255, 0.0025, 0.3114], ["Si", 0.9993, 0.7489, 0.3104], ["Si", 0.2523, 0.5019, 0.3098], ["Si", 0.5051, 0.2542, 0.3123], ["Si", 0.7556, 0.0013, 0.3112], ["Si", 0.5035, 0.7546, 0.3106], ["Si", 0.7494, 0.4949, 0.3126], ["Si", 0.125, 0.125, 0.2717], ["Si", 0.375, 0.375, 0.2717], ["Si", 0.125, 0.625, 0.2717], ["Si", 0.375, 0.875, 0.2717], ["Si", 0.625, 0.125, 0.2717], ["Si", 0.875, 0.375, 0.2717], ["Si", 0.625, 0.625, 0.2717], ["Si", 0.875, 0.875, 0.2717], ["Si", 0.0, 0.0, 0.2329], ["Si", 0.25, 0.25, 0.2329], ["Si", 0.0, 0.5, 0.2329], ["Si", 0.25, 0.75, 0.2329], ["Si", 0.5, 0.0, 0.2329], ["Si", 0.75, 0.25, 0.2329], ["Si", 0.5, 0.5, 0.2329], ["Si", 0.75, 0.75, 0.2329], ["Si", 0.125, 0.375, 0.1941], ["Si", 0.375, 0.125, 0.1941], ["Si", 0.125, 0.875, 0.1941], ["Si", 0.375, 0.625, 0.1941], ["Si", 0.625, 0.375, 0.1941], ["Si", 0.875, 0.125, 0.1941], ["Si", 0.625, 0.875, 0.1941], ["Si", 0.875, 0.625, 0.1941], ["Si", 0.0, 0.25, 0.1553], ["Si", 0.25, 0.0, 0.1553], ["Si", 0.0, 0.75, 0.1553], ["Si", 0.25, 0.5, 0.1553], ["Si", 0.5, 0.25, 0.1553], ["Si", 0.75, 0.0, 0.1553], ["Si", 0.5, 0.75, 0.1553], ["Si", 0.75, 0.5, 0.1553], ["Si", 0.125, 0.125, 0.1164], ["Si", 0.375, 0.375, 0.1164], ["Si", 0.125, 0.625, 0.1164], ["Si", 0.375, 0.875, 0.1164], ["Si", 0.625, 0.125, 0.1164], ["Si", 0.875, 0.375, 0.1164], ["Si", 0.625, 0.625, 0.1164], ["Si", 0.875, 0.875, 0.1164], ["Si", 0.0, 0.0016, 0.0763], ["Si", 0.2479, 0.2506, 0.0765], ["Si", 0.9986, 0.5035, 0.0774], ["Si", 0.2526, 0.7469, 0.077], ["Si", 0.4995, 0.9992, 0.0783], ["Si", 0.7496, 0.2509, 0.0787], ["Si", 0.498, 0.5022, 0.0759], ["Si", 0.7483, 0.7528, 0.076], ["Si", 0.1223, 0.3788, 0.038], ["Si", 0.3731, 0.1195, 0.0392], ["Si", 0.1309, 0.8761, 0.0386], ["Si", 0.3696, 0.6201, 0.0345], ["Si", 0.6275, 0.3748, 0.0394], ["Si", 0.8703, 0.129, 0.0384], ["Si", 0.6225, 0.8804, 0.0372], ["Si", 0.8786, 0.6327, 0.0371], ["Si", 0.9752, 0.2758, 0.0006], ["Si", 0.2725, 0.9777, 0.9975], ["Si", 0.0258, 0.7402, 0.9984], ["Si", 0.22, 0.514, 0.9936], ["Si", 0.5136, 0.231, 0.0032], ["Si", 0.725, 0.0291, 0.9984], ["Si", 0.4779, 0.7715, 0.9997], ["Si", 0.7723, 0.4838, 0.0016], ["Ca", 0.8716, 0.5627, 0.5777], ["Si", 0.5049, 0.1271, 0.8625], ["Ca", 0.1375, 0.311, 0.7499], ["O", 0.0754, 0.0232, 0.6833], ["Ca", 0.103, 0.5656, 0.65], ["O", 0.3198, 0.8661, 0.5519], ["O", 0.8416, 0.3708, 0.5575], ["O", 0.9239, 0.5983, 0.5051], ["O", 0.1763, 0.9398, 0.4981], ["Ca", 0.0682, 0.0111, 0.6177], ["O", 0.5208, 0.6668, 0.8231], ["Si", 0.7536, 0.2696, 0.8581], ["Si", 0.9334, 0.8854, 0.8538], ["O", 0.505, 0.7697, 0.6509], ["O", 0.7193, 0.0052, 0.574], ["O", 0.535, 0.7835, 0.4955], ["O", 0.0775, 0.4247, 0.7981], ["O", 0.5082, 0.006, 0.8888], ["Si", 0.6887, 0.5725, 0.7323], ["O", 0.6418, 0.5587, 0.688], ["O", 0.295, 0.7984, 0.4265], ["Ca", 0.0468, 0.0085, 0.7501], ["Ca", 0.5111, 0.7551, 0.4333], ["Ca", 0.1931, 0.8503, 0.6896], ["O", 0.0262, 0.7846, 0.8693], ["Ca", 0.8768, 0.8425, 0.6962], ["O", 0.2507, 0.0111, 0.8519], ["Ca", 0.1232, 0.789, 0.5685], ["O", 0.3762, 0.8733, 0.9825], ["O", 0.2354, 0.4587, 0.9514], ["Si", 0.0678, 0.5595, 0.5178], ["Si", 0.6342, 0.6351, 0.9346], ["Si", 0.2972, 0.0671, 0.8107], ["O", 0.2819, 0.7438, 0.8858], ["O", 0.9948, 0.9457, 0.8144], ["O", 0.7844, 0.9838, 0.9593], ["O", 0.8937, 0.593, 0.6393], ["O", 0.1019, 0.4196, 0.5067], ["O", 0.3915, 0.4714, 0.8111], ["O", 0.8143, 0.2506, 0.6633], ["O", 0.8851, 0.5609, 0.8202], ["O", 0.7072, 0.5366, 0.9626], ["O", 0.0822, 0.5131, 0.8677], ["O", 0.2451, 0.6496, 0.6851], ["O", 0.2622, 0.9694, 0.7781], ["Ca", 0.812, 0.2128, 0.6003], ["Ca", 0.0796, 0.2603, 0.5518], ["O", 0.7744, 0.9302, 0.4934], ["O", 0.4474, 0.2881, 0.9665], ["Ca", 0.4428, 0.6464, 0.6972], ["O", 0.878, 0.2235, 0.8373], ["O", 0.6135, 0.6179, 0.3929], ["Ca", 0.712, 0.6213, 0.8494], ["O", 0.1386, 0.2548, 0.8881], ["Ca", 0.292, 0.0394, 0.4468], ["Ca", 0.1113, 0.6709, 0.9129], ["Ca", 0.157, 0.6119, 0.7417], ["O", 0.8401, 0.9649, 0.7449], ["Ca", 0.7087, 0.9305, 0.9007], ["Si", 0.2695, 0.9962, 0.5316], ["O", 0.1588, 0.6473, 0.4921], ["Ca", 0.196, 0.8179, 0.8267], ["O", 0.5654, 0.5348, 0.7599], ["Ca", 0.7329, 0.734, 0.5048], ["O", 0.245, 0.2627, 0.4349], ["O", 0.1887, 0.839, 0.6248], ["O", 0.3855, 0.0538, 0.5087], ["O", 0.948, 0.9062, 0.5702], ["Ca", 0.5824, 0.3461, 0.9218], ["Ca", 0.8426, 0.4447, 0.6799], ["Ca", 0.9804, 0.3555, 0.9097], ["Ca", 0.5863, 0.9733, 0.5196], ["O", 0.0109, 0.4659, 0.4298], ["O", 0.0016, 0.8034, 0.9579], ["Ca", 0.8635, 0.3501, 0.7845], ["O", 0.6559, 0.1484, 0.8542], ["O", 0.4455, 0.2514, 0.8798], ["Ca", 0.4022, 0.596, 0.8705], ["Ca", 0.7732, 0.0431, 0.8005], ["O", 0.7442, 0.7086, 0.738], ["Ca", 0.8671, 0.3659, 0.4959], ["O", 0.0129, 0.2038, 0.6087], ["O", 0.3591, 0.6591, 0.7611], ["O", 0.0753, 0.4222, 0.6959], ["O", 0.9735, 0.2073, 0.7433], ["O", 0.3739, 0.3947, 0.3922], ["Si", 0.8054, 0.8895, 0.5877], ["Ca", 0.3253, 0.7708, 0.494], ["Ca", 0.331, 0.925, 0.9076], ["O", 0.0931, 0.6609, 0.8021], ["Ca", 0.9006, 0.7562, 0.7792], ["Si", 0.0326, 0.5445, 0.8242], ["O", 0.6979, 0.2082, 0.7705], ["Ca", 0.2364, 0.3566, 0.8429], ["O", 0.2203, 0.0299, 0.957], ["O", 0.9784, 0.1928, 0.4985], ["O", 0.9168, 0.9967, 0.8849], ["O", 0.8161, 0.8815, 0.6344], ["O", 0.0429, 0.7837, 0.7289], ["O", 0.5394, 0.7159, 0.9608], ["Ca", 0.3867, 0.8612, 0.6132], ["Ca", 0.9891, 0.7018, 0.4473], ["Ca", 0.0302, 0.2452, 0.439], ["O", 0.6204, 0.134, 0.9878], ["O", 0.7652, 0.74, 0.4334], ["O", 0.7773, 0.3001, 0.9025], ["O", 0.4455, 0.1084, 0.8185], ["O", 0.4403, 0.5551, 0.4362], ["O", 0.031, 0.2208, 0.9614], ["Ca", 0.5519, 0.3183, 0.7935], ["O", 0.079, 0.5875, 0.5636], ["Ca", 0.7823, 0.1463, 0.7179], ["O", 0.1406, 0.6275, 0.401], ["Ca", 0.9895, 0.0079, 0.9457], ["Si", 0.455, 0.5912, 0.7888], ["Ca", 0.2482, 0.4733, 0.4525], ["Ca", 0.2515, 0.2471, 0.9408], ["Ca", 0.0581, 0.1227, 0.8483], ["O", 0.1169, 0.0784, 0.4114], ["O", 0.7892, 0.4684, 0.7404], ["O", 0.5601, 0.5447, 0.9059], ["O", 0.9599, 0.8998, 0.4228], ["Ca", 0.6927, 0.7029, 0.6408], ["O", 0.6888, 0.3853, 0.8369], ["O", 0.1914, 0.076, 0.5615], ["O", 0.8776, 0.3855, 0.9854], ["Ca", 0.7649, 0.9568, 0.4335], ["O", 0.2223, 0.1956, 0.802], ["O", 0.494, 0.9695, 0.429], ["O", 0.7172, 0.7227, 0.9092], ["Ca", 0.963, 0.9995, 0.5103], ["O", 0.6476, 0.1196, 0.4011], ["O", 0.7961, 0.8419, 0.8395], ["O", 0.1216, 0.6281, 0.9859], ["O", 0.8142, 0.2695, 0.4309], ["Ca", 0.0194, 0.2252, 0.6732], ["O", 0.7518, 0.7534, 0.5725]]}, "structure_after_r2scan": {"lattice_angstrom": [[10.88, 0.0, 0.0], [0.0, 10.88, 0.0], [0.0, 0.0, 35.036]], "sites_fractional": [["Si", 0.0173, 0.9867, 0.3909], ["Si", 0.2815, 0.275, 0.3893], ["Si", 0.0366, 0.512, 0.3858], ["Si", 0.2385, 0.7383, 0.387], ["Si", 0.5295, 0.0226, 0.3871], ["Si", 0.7425, 0.2327, 0.3906], ["Si", 0.4826, 0.5075, 0.3921], ["Si", 0.7293, 0.7044, 0.3887], ["Si", 0.1342, 0.3668, 0.3478], ["Si", 0.3806, 0.1252, 0.3509], ["Si", 0.1265, 0.8704, 0.3477], ["Si", 0.3768, 0.6283, 0.348], ["Si", 0.6226, 0.3761, 0.3553], ["Si", 0.881, 0.1177, 0.3523], ["Si", 0.6348, 0.8698, 0.3505], ["Si", 0.8817, 0.6155, 0.3503], ["Si", 0.9986, 0.2464, 0.3113], ["Si", 0.2524, 0.0012, 0.3113], ["Si", 0.9979, 0.748, 0.3103], ["Si", 0.2518, 0.5019, 0.3097], ["Si", 0.5043, 0.2537, 0.3119], ["Si", 0.7544, 0.9999, 0.3111], ["Si", 0.5019, 0.7532, 0.3104], ["Si", 0.7472, 0.4936, 0.3124], ["Si", 0.125, 0.125, 0.2717], ["Si", 0.375, 0.375, 0.2717], ["Si", 0.125, 0.625, 0.2717], ["Si", 0.375, 0.875, 0.2717], ["Si", 0.625, 0.125, 0.2717], ["Si", 0.875, 0.375, 0.2717], ["Si", 0.625, 0.625, 0.2717], ["Si", 0.875, 0.875, 0.2717], ["Si", 0.0, 0.0, 0.2329], ["Si", 0.25, 0.25, 0.2329], ["Si", 0.0, 0.5, 0.2329], ["Si", 0.25, 0.75, 0.2329], ["Si", 0.5, 0.0, 0.2329], ["Si", 0.75, 0.25, 0.2329], ["Si", 0.5, 0.5, 0.2329], ["Si", 0.75, 0.75, 0.2329], ["Si", 0.125, 0.375, 0.1941], ["Si", 0.375, 0.125, 0.1941], ["Si", 0.125, 0.875, 0.1941], ["Si", 0.375, 0.625, 0.1941], ["Si", 0.625, 0.375, 0.1941], ["Si", 0.875, 0.125, 0.1941], ["Si", 0.625, 0.875, 0.1941], ["Si", 0.875, 0.625, 0.1941], ["Si", 0.0, 0.25, 0.1553], ["Si", 0.25, 0.0, 0.1553], ["Si", 0.0, 0.75, 0.1553], ["Si", 0.25, 0.5, 0.1553], ["Si", 0.5, 0.25, 0.1553], ["Si", 0.75, 0.0, 0.1553], ["Si", 0.5, 0.75, 0.1553], ["Si", 0.75, 0.5, 0.1553], ["Si", 0.125, 0.125, 0.1164], ["Si", 0.375, 0.375, 0.1164], ["Si", 0.125, 0.625, 0.1164], ["Si", 0.375, 0.875, 0.1164], ["Si", 0.625, 0.125, 0.1164], ["Si", 0.875, 0.375, 0.1164], ["Si", 0.625, 0.625, 0.1164], ["Si", 0.875, 0.875, 0.1164], ["Si", 0.9993, 0.0021, 0.0764], ["Si", 0.2465, 0.2516, 0.0768], ["Si", 0.9967, 0.5048, 0.0773], ["Si", 0.2516, 0.7475, 0.0769], ["Si", 0.4984, 0.9999, 0.0783], ["Si", 0.748, 0.2517, 0.0785], ["Si", 0.4968, 0.5029, 0.0758], ["Si", 0.7476, 0.7528, 0.0762], ["Si", 0.1203, 0.3796, 0.0383], ["Si", 0.3702, 0.1203, 0.0395], ["Si", 0.1287, 0.8762, 0.0385], ["Si", 0.3669, 0.6201, 0.0341], ["Si", 0.6237, 0.3741, 0.0388], ["Si", 0.8677, 0.127, 0.0384], ["Si", 0.6214, 0.8801, 0.0376], ["Si", 0.8752, 0.6326, 0.0363], ["Si", 0.9726, 0.2754, 0.0016], ["Si", 0.2707, 0.9782, 0.9977], ["Si", 0.0237, 0.7406, 0.9981], ["Si", 0.2155, 0.5145, 0.9937], ["Si", 0.5105, 0.2288, 0.0027], ["Si", 0.7216, 0.0278, 0.9984], ["Si", 0.4762, 0.7728, 0.0003], ["Si", 0.7685, 0.4822, 0.0011], ["Ca", 0.8672, 0.5615, 0.5748], ["Si", 0.493, 0.1317, 0.8598], ["Ca", 0.1315, 0.3311, 0.7482], ["O", 0.0822, 0.0586, 0.6828], ["Ca", 0.0752, 0.6348, 0.6538], ["O", 0.3013, 0.8536, 0.5573], ["O", 0.818, 0.3786, 0.5541], ["O", 0.9198, 0.6009, 0.5034], ["O", 0.158, 0.9265, 0.5037], ["Ca", 0.054, 0.0209, 0.6172], ["O", 0.5071, 0.6667, 0.8259], ["Si", 0.7478, 0.2746, 0.856], ["Si", 0.9217, 0.8914, 0.8503], ["O", 0.5108, 0.7758, 0.6469], ["O", 0.7067, 0.0168, 0.5744], ["O", 0.5245, 0.7755, 0.4957], ["O", 0.0718, 0.4217, 0.8001], ["O", 0.5055, 0.0103, 0.8856], ["Si", 0.6907, 0.5996, 0.7376], ["O", 0.6524, 0.5815, 0.693], ["O", 0.2864, 0.7974, 0.4273], ["Ca", 0.0321, 0.0465, 0.7492], ["Ca", 0.5015, 0.7528, 0.433], ["Ca", 0.1744, 0.8793, 0.6905], ["O", 0.0159, 0.7866, 0.8632], ["Ca", 0.8419, 0.8535, 0.6966], ["O", 0.2384, 0.0156, 0.8497], ["Ca", 0.0937, 0.7973, 0.5647], ["O", 0.3757, 0.875, 0.9828], ["O", 0.2313, 0.4545, 0.952], ["Si", 0.0632, 0.5589, 0.5158], ["Si", 0.6257, 0.6313, 0.9347], ["Si", 0.2824, 0.0689, 0.8078], ["O", 0.2733, 0.7566, 0.8853], ["O", 0.978, 0.9562, 0.811], ["O", 0.7785, 0.982, 0.9586], ["O", 0.8787, 0.5998, 0.6366], ["O", 0.0928, 0.4173, 0.5064], ["O", 0.3889, 0.4662, 0.8097], ["O", 0.8151, 0.285, 0.661], ["O", 0.8948, 0.57, 0.8244], ["O", 0.7015, 0.5309, 0.9615], ["O", 0.1121, 0.531, 0.8646], ["O", 0.2698, 0.6958, 0.6803], ["O", 0.2511, 0.9679, 0.7756], ["Ca", 0.8005, 0.2294, 0.5986], ["Ca", 0.0793, 0.2538, 0.5491], ["O", 0.7585, 0.9301, 0.4932], ["O", 0.443, 0.2818, 0.9654], ["Ca", 0.4631, 0.6949, 0.7013], ["O", 0.8653, 0.2217, 0.8331], ["O", 0.6108, 0.6157, 0.3938], ["Ca", 0.7071, 0.6281, 0.8475], ["O", 0.1248, 0.2603, 0.8881], ["Ca", 0.286, 0.0324, 0.4475], ["Ca", 0.1009, 0.685, 0.9108], ["Ca", 0.1727, 0.6224, 0.7351], ["O", 0.8357, 0.9954, 0.7392], ["Ca", 0.7037, 0.9236, 0.9006], ["Si", 0.2582, 0.9838, 0.5354], ["O", 0.1548, 0.6409, 0.4889], ["Ca", 0.1897, 0.8206, 0.8259], ["O", 0.5797, 0.5362, 0.7655], ["Ca", 0.724, 0.7322, 0.5027], ["O", 0.2436, 0.2594, 0.4345], ["O", 0.1345, 0.8253, 0.6262], ["O", 0.373, 0.0311, 0.5097], ["O", 0.934, 0.9254, 0.5685], ["Ca", 0.5745, 0.3459, 0.9212], ["Ca", 0.8485, 0.4714, 0.6843], ["Ca", 0.972, 0.3563, 0.9143], ["Ca", 0.5742, 0.9631, 0.5241], ["O", 0.0083, 0.464, 0.4288], ["O", 0.9965, 0.8058, 0.9578], ["Ca", 0.856, 0.3685, 0.7847], ["O", 0.639, 0.1652, 0.8484], ["O", 0.4312, 0.2529, 0.8786], ["Ca", 0.3823, 0.5971, 0.8721], ["Ca", 0.7587, 0.0505, 0.796], ["O", 0.711, 0.7449, 0.7448], ["Ca", 0.86, 0.3658, 0.4935], ["O", 0.0017, 0.2134, 0.6058], ["O", 0.3678, 0.6538, 0.7596], ["O", 0.084, 0.4595, 0.6966], ["O", 0.962, 0.2412, 0.7382], ["O", 0.3709, 0.3935, 0.3918], ["Si", 0.7946, 0.902, 0.5863], ["Ca", 0.3172, 0.7675, 0.496], ["Ca", 0.3267, 0.9345, 0.9066], ["O", 0.0983, 0.66, 0.7958], ["Ca", 0.9041, 0.7325, 0.7752], ["Si", 0.0429, 0.5508, 0.8233], ["O", 0.6931, 0.2288, 0.7665], ["Ca", 0.2314, 0.353, 0.8421], ["O", 0.2175, 0.0308, 0.9572], ["O", 0.9726, 0.1927, 0.4968], ["O", 0.9122, 0.9959, 0.8841], ["O", 0.8071, 0.8886, 0.6331], ["O", 0.0217, 0.7647, 0.7163], ["O", 0.5405, 0.7193, 0.9615], ["Ca", 0.3391, 0.7787, 0.619], ["Ca", 0.9844, 0.702, 0.4456], ["Ca", 0.0266, 0.2446, 0.4374], ["O", 0.6175, 0.1324, 0.9873], ["O", 0.7623, 0.7404, 0.4332], ["O", 0.7722, 0.2971, 0.9008], ["O", 0.43, 0.1133, 0.8161], ["O", 0.4371, 0.5519, 0.4359], ["O", 0.0276, 0.2196, 0.9622], ["Ca", 0.5472, 0.3198, 0.7961], ["O", 0.0738, 0.593, 0.5612], ["Ca", 0.7767, 0.174, 0.7132], ["O", 0.1366, 0.6265, 0.3998], ["Ca", 0.9824, 0.0097, 0.9461], ["Si", 0.4557, 0.5877, 0.7902], ["Ca", 0.2447, 0.4726, 0.4501], ["Ca", 0.2455, 0.2478, 0.9406], ["Ca", 0.0451, 0.1277, 0.8482], ["O", 0.1144, 0.0756, 0.4118], ["O", 0.8202, 0.5329, 0.7465], ["O", 0.5416, 0.5443, 0.9078], ["O", 0.9517, 0.9046, 0.4243], ["Ca", 0.6903, 0.7054, 0.6343], ["O", 0.6915, 0.3973, 0.8362], ["O", 0.1877, 0.0749, 0.564], ["O", 0.8755, 0.3849, 0.9848], ["Ca", 0.7539, 0.9578, 0.4332], ["O", 0.2025, 0.1936, 0.7983], ["O", 0.4855, 0.9676, 0.4278], ["O", 0.7106, 0.7146, 0.9081], ["Ca", 0.9486, 0.9998, 0.5068], ["O", 0.6405, 0.1198, 0.4008], ["O", 0.7822, 0.8491, 0.8388], ["O", 0.1181, 0.6286, 0.9844], ["O", 0.8086, 0.2683, 0.4303], ["Ca", 0.0217, 0.2573, 0.668], ["O", 0.747, 0.7639, 0.57]]}, "definitions": "The barrier for holes is the channel's valence edge less the insulator's, and that for electrons is the insulator's conduction edge less the channel's. By our own rule, the glass's valence edge passes over one filled level for every 20 anions, which in oxides usually puts it 0.2 to 0.7 eV under the highest, and with nitrogen can put it further. Its conduction edge passes over up to as many empty levels that are spread over fewer than ten atoms.", "run_times": ["r²SCAN and HSE06 on the channel's crystal in our DFT code (8 atoms): 26 s on 16 vCPUs (Intel Xeon).", "melt, quench and vibrations of the glass with PET-MAD, 6 runs (110 atoms): 2,308 to 2,383 s each on 4 vCPUs (AMD EPYC).", "r²SCAN relaxation of the glass in our DFT code, 6 runs (110 atoms): 135 to 1,179 s each on 16 vCPUs (AMD EPYC, Intel Xeon).", "levels of the glass in our DFT code, once with HSE06 and twice with dielectric-dependent PBE0, 6 runs (110 atoms): 240 to 661 s each on 16 vCPUs (AMD EPYC).", "melt and quench of the insulator on the channel with PET-MAD, 10 runs (225 atoms): 544 to 1,402 s each on 16 vCPUs (AMD EPYC, Intel Xeon).", "r²SCAN relaxation of the stack in our DFT code, 10 runs (225 atoms): 125 to 581 s each on 16 vCPUs (AMD EPYC, Intel Xeon)."]}